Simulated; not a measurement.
{"formula": "Ag2BeGeS4", "space_group": "I-4", "property": "surface energy and band edges", "of": {"face": "(1 1 0)", "terminations": ["S, with AgGe at 0.25 Å beneath it as cut", "S, with AgBe at 0.19 Å beneath it as cut"]}, "method": {"name": "r²SCAN on a slab", "program": "dft"}, "notes": ["The cut breaks 5.1 Ag–S (2.55 to 2.56 Å), 2.5 Be–S (2.12 Å) and 2.5 Ge–S (2.23 Å) bonds per nm², for the two new faces together.", "The slab's two sides differ, so its energy and stress are their means, and any pair of numbers is in the order of the terminations.", "The slab is bare and stoichiometric. A learned potential (PET-OMat) chose its cut.", "The remaining notes are on the crystal's structure and ground state.", "r²SCAN puts Cu's and Ag's filled d levels too high, so such a compound's gap is typically 0.6 to 1.1 eV too narrow, and can close."], "caution": "Some of these results are doubtful; see the notes after them.", "structure": {"cell": {"a": 5.67, "c": 9.837}, "sites": [["Ag", "2a", 0, 0, 0], ["Ag", "2c", 0, 0.5, 0.25], ["Be", "2b", 0, 0, 0.5], ["Ge", "2d", 0, 0.5, 0.75], ["S", "8g", 0.194, 0.2426, 0.6193]], "relaxed_in": "r²SCAN", "starting_structure": "a calculated one, made by putting other elements into a structure from the Materials Project or the Crystallography Open Database and relaxing it with the learned potential PET-OMat", "slab": {"atoms": 40, "thickness_A": 20.0, "surface_cell": {"a": 6.35, "b": 6.35, "gamma": 101.6}}}, "values": {"mean_surface_energy_J_per_m2": null, "ionisation_energy_eV": null, "electron_affinity_eV": null}, "ground_state": {"method": "r²SCAN", "program": "dft", "energy_above_hull_meV_per_atom": 0, "magnetic_order": "none"}, "notes_on_the_results": {"notes": ["As cut, the slab has an electric field inside, from a polar cut or from charge that passes between its sides, and it wasn't relaxed. Another termination of this face needn't have one. Such a field tilts a slab's levels, and makes its energy depend on its thickness. So its figures are unreliable, and none is given as a value."], "on_the_method": {"known_error": "None applies, since it gives no value."}}, "run_times": {"this_property": ["The learned potential PET-OMat, first guess at the structure, which DFT may not use (8 atoms): 11 s on 4 vCPUs (Intel Xeon).", "The learned potential PET-OMat, screening and relaxations of candidate slabs, 4 runs (at most 128 atoms): from 72 s (1 face) to 6.8 min (14 faces) on 16 vCPUs (AMD EPYC), summing to 11 min.", "r²SCAN single point, 21 runs: from 15 s (48 atoms, 6 k-points, cell with vacuum) to 5.3 min (96 atoms, 30 k-points, cell with vacuum) on 16 vCPUs (AMD EPYC), summing to 27 min.", "r²SCAN single point, 8 runs: from 8 s (8 atoms, 72 k-points) to 50 s (48 atoms, 4 k-points, cell with vacuum) on 4 vCPUs (AMD EPYC), summing to 2.3 min.", "r²SCAN relaxation in a fixed cell, 4 runs (cell with vacuum): from 30 s (48 atoms, 4 k-points, 6 steps) to 75 s (80 atoms, 6 k-points, 7 steps) on 16 vCPUs (AMD EPYC), summing to 3.2 min.", "r²SCAN single point with band energies, 2 runs (80 atoms, cell with vacuum): 1.9 min (9 k-points, bands at 14 k-points) and 2.9 min (8 k-points, bands at 22 k-points) on 16 vCPUs (AMD EPYC).", "r²SCAN single point with band energies (8 atoms, 4×4×4 k-mesh, bands at 1 k-point): 5 s on 4 vCPUs (AMD EPYC).", "HSE06 single point with band energies (8 atoms, 4×4×4 k-mesh, bands at 2 k-points): 21 s on 16 vCPUs (AMD EPYC).", "HSE06 single point, 2 runs (48 atoms, cell with vacuum): 19 min (6 k-points) and 25 min (4 k-points) on 16 vCPUs (AMD EPYC).", "Together these used 24 vCPU-hours.", "These runs were for 7 cuts of its faces together."]}}